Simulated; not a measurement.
{"formula": "U4Al7Si5", "space_group": "I4/mmm", "property": "optical response and colour of a metal", "method": {"name": "r²SCAN", "program": "dft", "known_error": "In our tests on 21 metals, its reflectance near 633 nm missed the measured one by 4 percentage points in the median, but by 19 to 28 in copper, TiN and AuAl₂, and in an earlier test by 38 in VN."}, "notes": ["The spectrum is that of independent particles, without local fields or spin–orbit coupling. The free electrons' damping isn't calculated, but taken as 0.1 eV. The transitions between bands are smeared by 0.1 eV, and their lifetimes, which would smooth peaks and dips, are left out.", "A reflectance is a flat surface's at normal incidence, and the colour is that of its mirror reflection in daylight. They and ε are means over polarisations. The film is free-standing and has that mean ε, and the sunlight is AM1.5G. The sphere is far smaller than the wavelength, and a value for a range is a mean over photon energy.", "These are the figures of the magnetic order that is given, and can change much with that order. The plasma energy and colour can be far off if the moments are false. Correlation, which makes the electrons of a narrow f band heavier, is left out, so the real plasma energies are probably lower. r²SCAN misplaces the f levels of uranium, so the transitions from or to them are unreliable.", "The lowest plasmon is taken as the first energy at which ε₁ rises through zero with an ε₂ under 2, or under 5 if that zero is sharp. The strongest peak of energy loss can lie far higher. Over 8 eV ε₁ often grazes zero, so the plasmon can be many eV wide, and another zero could have counted. Its energy hasn't been tested against measurement.", "The remaining notes are on the crystal's structure and ground state.", "A partly filled 5f shell has several states in r²SCAN, and a calculation can end in one that is up to 0.1 eV per atom above the lowest, with another gap and another ranking of the magnetic orders. In our tests, r²SCAN's volumes for metals with moments on uranium ran from 4% too small to 7% too large.", "DFT can miss strong correlation in the 5f bands of uranium, so the real states at the Fermi level may be quite different.", "r²SCAN can give a metal moments that are too large, or that the real one lacks, and can choose the wrong order."], "caution": "The crystal's structure or ground state is in some doubt; see the notes after the results.", "values": {"unscreened_plasma_energy_of_free_electrons_eV": 2.24, "least_unscreened_plasma_energy_over_polarisations_eV": 2.18, "polarisation_of_plasmon_and_onset": "none, as they are those of the mean ε", "lowest_plasmon_eV": 16.68, "interband_onset_eV": null, "reflectance_percent": {"450 nm": 54, "550 nm": 54, "633 nm": 59, "650 nm": 60}, "permittivity_at_633_nm": {"ε1": -3.8, "ε2": 23}, "interband_ε2": {"0.5 eV": 109, "0.75 eV": 65, "1 eV": 47, "1.25 eV": 36, "1.5 eV": 31, "2 eV": 22, "3 eV": 17, "5 eV": 10}, "plasmonic_quality_−ε1/ε2_at_633_nm": 0.16, "colour_CIELAB": {"L*": 79, "a*": 3, "b*": 1, "C*": 3}, "sunlight_absorbed_by_an_opaque_piece_percent": 38, "daylight_through_a_10_nm_film_percent": 22, "width_of_hyperbolic_range_eV": 0.0, "absorption_of_a_small_sphere_in_water_um2_per_um3": {"400 to 700 nm": 13, "700 to 1350 nm": 4.3}, "mean_interband_ε2_from_800_to_2500_nm": 52}, "structure": {"cell": {"a": 8.375, "c": 16.698}, "sites": [["U", "16m", 0.2442, 0.2442, 0.1169], ["Al", "4e", 0, 0, 0.3751], ["Al", "8g", 0, 0.5, 0.1267], ["Al", "16n", 0, 0.2465, 0.2533], ["Si", "4e", 0, 0, 0.144], ["Si", "8i", 0.2848, 0, 0], ["Si", "8j", 0.2359, 0.5, 0]], "relaxed_in": "r²SCAN", "starting_structure": "a measured one from the Crystallography Open Database"}, "ground_state": {"method": "r²SCAN", "program": "dft", "energy_above_hull_meV_per_atom": 3, "magnetic_order": "antiferromagnetic"}, "notes_on_the_results": {"notes": ["The free electrons' plasma energy is 2.24 eV (2.3 across c and 2.2 along c). The mean ε₁ first rises through zero at 2.50 eV, but with an ε₂ of 19 that is too damped to count as a plasmon. The lowest zero that is sharp, or has little loss, is the plasmon at 16.68 eV.", "The mean ε₂ of the transitions between bands is already over 1 at 0.3 eV, the lowest energy that is looked at, so no onset is given. A clear window, in which it stays under 1 just above the plasmon, is looked for only where the plasmon lies under 5 eV.", "At 633 nm, depending on the polarisation, it reflects 60% across c and 58% along c, a contrast of 2 points.", "The absorption of a small sphere of it in water has no strong, clear peak between 0.5 and 5 eV, but rises to 50 μm² per μm³ by 5 eV. The sphere's plasmon needs ε₁ near −3.5 and a small ε₂.", "From 2.20 eV to 2.50 eV, ε₁ is negative for one polarisation and positive for another, and that is the widest of several such stretches. But to count as hyperbolic it has to be larger in size than ε₂ in both, and no such range is 0.05 eV wide. Within that stretch it comes nearest at 2.32 eV, where ε is −1.4 + 19i across c and 1.1 + 20i along c.", "The remaining notes are on the crystal's structure and ground state.", "The ground state's moments on uranium are the spins alone, without the orbital moments that spin–orbit coupling brings. The real moments on uranium, and their order, may be quite different, and in many such metals they vanish."]}, "run_times": {"this_property": ["r²SCAN single point with independent-particle optics (32 atoms, 147 k-points, 266 empty bands, spin-polarised): 76 min on 16 vCPUs (AMD EPYC)."]}}